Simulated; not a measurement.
{"formula": "SrCu2GeSe4", "space_group": "Ama2", "property": "point defect", "of": {"defect": "Cu on Sr's site"}, "method": {"name": "r²SCAN supercell at one k-point, searched from several starting structures in PBEsol, corrected for its size, and set against HSE06's band edges", "program": "VASP 6.6.1, with our DFT code for the band edges and the permittivity, and pydefect 0.10.1 for the correction"}, "notes": ["The remaining notes are on the crystal's structure and ground state.", "r²SCAN puts Cu's and Ag's filled d levels too high, so such a compound's gap is typically 0.6 to 1.1 eV too narrow, and can close."], "caution": "Some of these results are doubtful; see the notes after them.", "structure": {"cell": {"a": 10.763, "b": 10.816, "c": 6.57}, "sites": [["Sr", "4a", 0, 0, 0], ["Cu", "8c", 0.1301, 0.2189, 0.4054], ["Ge", "4b", 0.25, 0.3536, 0.903], ["Se", "4b", 0.25, 0.0522, 0.2451], ["Se", "4b", 0.25, 0.3934, 0.2587], ["Se", "8c", 0.0765, 0.2471, 0.7589]], "relaxed_in": "r²SCAN", "starting_structure": "a calculated one from the Materials Project"}, "values": {"host_band_gap_eV": 1.7, "stable_charges": [0, -1], "transition_levels": [{"charges": "0/-1", "above_valence_band_eV": 0.09, "below_conduction_band_eV": 1.61, "kind": "shallow acceptor"}], "formation_energy_with_fermi_level_at_valence_band_top_eV": {"0": 1.63, "-1": 1.72, "-3": 5.55}, "formation_energy_with_fermi_level_in_mid_gap_eV": 0.87, "growth_for_these_energies": {"favours_the_defect": "most", "chemical_potentials_from_elements_at_0_K_eV": {"Cu": -0.09, "Sr": -4.2}, "in_equilibrium_with": ["the phases into which the crystal would decompose, in its place", "elemental Ge", "solid SrSe from the Materials Project", "solid Cu₅Ge₂Se₇ (structure by analogy)", "solid Sr₂Ge₂Se₅ from the Materials Project"]}}, "ground_state": {"method": "r²SCAN", "program": "our DFT code", "energy_above_hull_meV_per_atom": 12, "magnetic_order": "none"}, "notes_on_the_results": {"notes": ["Charges from +1 to −3 were calculated, in a supercell of 48 atoms whose images lie 10.8 Å apart. There, at one mean-value k-point, away from Γ, VASP relaxed a range of defect structures with PBEsol, and then, with r²SCAN, the best at each charge that the defect held. A relaxation stops, often at its first step in the second functional, once it is predicted to gain under 4 meV more in the first or 8 meV in the second, and that gain is counted. One that runs out of steps may have up to 50 meV left. The size correction (after Kumagai and Oba) uses a static permittivity of 11.5 to 12.7 by axis.", "Aligned by the mean electrostatic potential, HSE06's valence-band top lies 0.62 eV below r²SCAN's, and its conduction-band bottom 0.15 eV above r²SCAN's, whose gap is 0.92 eV with the supercell's settings. Unless it is said below, a deep level stays put while those edges move, so its depth changes by that edge's shift.", "The level (0/−1) is shallow: no deeper state of its hole was found by a search that began in PBEsol, and a hydrogen-like model with a calculated band mass of 0.99 free-electron masses binds it by roughly 0.09 eV.", "At a charge of −1, it has 3 Se at 2.33 to 2.36 Å and 1 Cu at 3.65 Å, where Sr had 8 Se at 3.19 to 3.33 Å and 4 Cu at 3.40 to 3.83 Å (of which 3 Cu are now 3.83 to 5.59 Å away and 5 Se are now 4.23 to 5.23 Å away), and lies 2.2 Å off the site.", "At a charge of −3 it or the atoms near it can rearrange, but the best such structure that was found misses being stable by 0.44 eV where it comes nearest: it has 4 Se at 2.37 to 2.55 Å, 1 Ge at 2.89 Å and 1 Cu at 3.80 Å, where Sr had 8 Se at 3.19 to 3.33 Å and 4 Cu at 3.40 to 3.83 Å (of which 3 Cu are now 4.25 to 6.46 Å away and 5 Se are now 4.54 to 6.02 Å away), and lies 3.0 Å off the site, and one Se atom has moved 0.8 Å off its site.", "These energies put the crystal 12 meV per atom above its competing phases of other formulas, which is within the functional's error, so it is taken as level with them, which narrows the chemical potentials' range or fixes them.", "Where Cu has a partly filled d or f shell, its levels are less sure, since r²SCAN misplaces such a shell. Its structures include those of a second search, for the crystal's doping limits, which chooses its own starting structures and charges. That search found the best at a charge of −1. Each of those new best structures, as PBEsol had it, was also relaxed at the charges beside its own, which gave no clearly lower state in which the defect holds its charge. Such a structure was kept in place of the first search's only if r²SCAN put it over 0.05 eV lower, both with and without the size correction and the band edges' moves.", "With the Fermi level at the valence-band top, the formation energy is 2.16 eV at a charge of +1. By these runs that charge is never stable, and in a larger cell the defect may not keep it.", "At a charge of −1 it has moved so far that it is really an interstitial beside a vacancy. Only the nearest neighbours are listed, so longer bonds may be left out."], "on_the_method": {"known_error": "This sort of defect wasn't checked systematically, but donors' levels deeper than 0.1 eV were 0.4 eV from measured ones on average, and anion vacancies' 0.6 eV; formation energies were 0.5 eV off for Schottky and Frenkel pairs, nearly all in halides, and a like calculation of neutral oxygen vacancies was 0.8 eV off."}}, "run_times": {"this_property": ["Our DFT code, r²SCAN single point (16 atoms, 32 k-points): 11 s on 4 vCPUs (Intel Xeon 6975P-C).", "Our DFT code, HSE06 single point with band energies (16 atoms, 63 k-points, bands at 3 k-points): 6.8 min on 16 vCPUs (Intel Xeon).", "Our DFT code, r²SCAN single point with band energies (16 atoms, 63 k-points, bands at 4 k-points): 29 s on 4 vCPUs (Intel Xeon).", "Our DFT code, r²SCAN DFPT Γ-point phonons, permittivity and Born charges with their ground state (16 atoms, 75 k-points, 320-point k-mesh for the density and further k-points of its own for the field's response): 8.2 min on 16 vCPUs (AMD EPYC).", "pydefect, finite-size charge corrections, 25 runs: 2 to 4 s each on 4 vCPUs (Intel Xeon), summing to 63 s.", "A calculation may also rest on runs that weren't added for it.", "Its runs, timed or not, include those on the perfect crystal, and any on an element, but not those behind its hull of competing phases."]}}